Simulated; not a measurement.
{"formula": "Tl3Bi3US8", "space_group": "R-3m", "property": "band gap", "method": {"name": "HSE06, without phonons or spin–orbit coupling", "program": "dft", "known_error": "We have no test on such magnets, and in our tests on four magnetic dioxides of actinides HSE06 missed the measured gap by 0.3 eV on average."}, "notes": ["Whether the gap is direct is judged in the zone of the magnetic cell, which is twice as large as the crystal's primitive cell and folds its bands.", "Spin–orbit coupling, which is left out, may narrow or close this gap.", "In our tests on 266 insulators with bismuth, it took 0.45 eV off the gap in the median, and up to 1.7.", "HSE06 with spin–orbit coupling isn't set up here for magnets.", "The remaining notes are on the crystal's structure and ground state.", "A partly filled 5f shell has several states in r²SCAN, and a calculation can end in one that is up to 0.1 eV per atom above the lowest, with another gap and another ranking of the magnetic orders.", "The ground state's moments on uranium are the spins alone, without the orbital moments that spin–orbit coupling brings. The real moments on uranium, and their order, may be quite different, or they may vanish.", "r²SCAN puts the filled 5f levels of uranium too high and the empty ones too low, so the real gap may be much wider than r²SCAN's.", "The ground state's band edges weren't searched for again with spin–orbit coupling, so its gap with that may be too wide. The ground state's two gaps alone don't show whether spin–orbit coupling has inverted the bands.", "r²SCAN+rVV10 can choose the wrong magnetic order, or give one to a crystal that really has none."], "caution": "The crystal's structure or ground state is in some doubt; see the notes after the results.", "structure": {"cell": {"a": 8.134, "c": 22.221}, "sites": [["Tl", "9d", 0.5, 0, 0.5], ["Bi", "9e", 0.5, 0, 0], ["U", "3a", 0, 0, 0], ["S", "6c", 0, 0, 0.2625], ["S", "18h", 0.1611, 0.8389, 0.0681]], "relaxed_in": "r²SCAN+rVV10", "starting_structure": "a calculated one from the Alexandria database"}, "values": {"band_gap_eV": 1.26, "gap_type": "direct", "least_direct_gap_eV": 1.26, "band_gap_with_spin_orbit_eV": null}, "ground_state": {"method": "r²SCAN+rVV10", "program": "dft", "energy_above_hull_meV_per_atom": 19, "band_gap_eV": 0.51, "band_gap_with_spin_orbit_eV": 0.13, "magnetic_order": "antiferromagnetic", "kind_of_order_is_decided_in_this_method": false}, "notes_on_the_results": {"notes": ["The remaining notes are on the crystal's structure and ground state.", "The magnetic order is undecided, since the lowest states are too close to rank with confidence.", "The gap depends on the order: in r²SCAN+rVV10 and on the same k-points, another state, with a net moment of 2.0 μB per formula unit, has a gap that is 0.12 eV narrower.", "In its magnetic order, a distortion strains the crystal by up to 0.3%, which is averaged out in the structure that is given."]}, "run_times": {"this_property": ["HSE06 single point with band energies, 2 runs (30 atoms, 15 k-points, bands at 6 k-points, spin-polarised): 39 to 48 min each on 32 vCPUs (Intel Xeon).", "PBEsol+U single point, 2 runs (30 atoms, 3 k-points, spin-polarised): 30 s to 13 min each on 4 vCPUs (Intel Xeon).", "PBEsol+U search for the lowest filling of the orbitals (30 atoms, 3 k-points, spin-polarised, light settings): 6.8 min on 4 vCPUs (Intel Xeon).", "Together these used 48 vCPU-hours."]}}